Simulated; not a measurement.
{"formula": "Ru5Rh", "space_group": "Amm2", "property": "Bader charges", "method": {"name": "r²SCAN, with Bader's analysis of the density", "program": "our DFT code", "known_error": "In our tests on over 100 crystals, our DFT code's and VASP's mean charges of an element differed by 0.01 e in the median, and by about 0.3 e at most, in perchlorates, where our DFT code's match a calculation with all the electrons."}, "notes": ["A Bader charge is not an oxidation state: in a salt it's usually smaller, and in an alloy it also counts how the atoms share the space.", "Our own script averages the atoms' charges, and gives any maximum of the density on a bond between two like atoms of a non-metal or metalloid to those atoms.", "Electrons between the atoms, as in an electride, count as an atom's unless the density has a maximum there."], "values": {"mean_charges_e": {"Ru": 0.04, "Rh": -0.19}, "mean_basin_volumes_Å3": {"Ru": 13.5, "Rh": 13.8}}, "structure": {"cell": {"a": 4.272, "b": 2.702, "c": 14.051}, "sites": [["Ru", "2a", 0, 0, 0], ["Ru", "2a", 0, 0, 0.3321], ["Ru", "2a", 0, 0, 0.6664], ["Ru", "2b", 0.5, 0, 0.112], ["Ru", "2b", 0.5, 0, 0.775], ["Rh", "2b", 0.5, 0, 0.4442]], "relaxed_in": "r²SCAN", "starting_structure": "a calculated one from the Alexandria database"}, "ground_state": {"method": "r²SCAN", "program": "our DFT code", "energy_above_hull_meV_per_atom": 0, "magnetic_order": "none"}, "run_times": {"this_property": ["Our DFT code, r²SCAN single point with Bader charges (6 atoms, 1,080 k-points): 34 s on 4 vCPUs (Intel Xeon)."]}}